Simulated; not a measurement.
{"formula": "Al2AmS4", "space_group": "Cccm", "property": "Bader charges", "method": {"name": "r²SCAN, with Bader's analysis of the density", "program": "our DFT code", "known_error": "In our tests on over 100 crystals, our DFT code's and VASP's mean charges of an element differed by 0.01 e in the median, and by about 0.3 e at most, in perchlorates, where our DFT code's match a calculation with all the electrons."}, "notes": ["A Bader charge is not an oxidation state: in a salt it's usually smaller, and in an alloy it also counts how the atoms share the space.", "Our own script averages the atoms' charges, and gives any maximum of the density on a bond between two like atoms of a non-metal or metalloid to those atoms.", "The values leave out spin–orbit coupling.", "The remaining notes are on the crystal's structure and ground state.", "Nearly all the compounds of Am from which the hull is built are copies of like elements' compounds, so a missing competing phase is likelier than usual.", "A partly filled 5f shell has several states in r²SCAN, and a calculation can end in one that is up to 0.1 eV per atom above the lowest, with another gap and another ranking of the magnetic orders. In our tests against measurement, r²SCAN bound trivalent americium too weakly, by about 0.8 eV for each Am atom, and tetravalent by 0.4. So it can make americium divalent where it really isn't.", "The ground state's moments on americium are the spins alone, without the orbital moments that spin–orbit coupling brings. In trivalent americium, the usual kind, the orbital moment cancels the spin, so americium may really have no moment.", "r²SCAN puts the filled 5f levels of americium too high and the empty ones too low, so the real gap may be much wider than r²SCAN's.", "With spin–orbit coupling a gap in r²SCAN is usually too narrow, so it needn't be nearer the real one than the gap without.", "r²SCAN can choose the wrong magnetic order, or give one to a crystal that really has none."], "values": {"mean_charges_e": {"Al": 2.35, "Am": 1.51, "S": -1.55}, "mean_basin_volumes_Å3": {"Al": 5.1, "Am": 23.8, "S": 31.2}}, "structure": {"cell": {"a": 5.946, "b": 10.348, "c": 10.392}, "sites": [["Al", "8l", 0.0011, 0.2609, 0], ["Am", "4a", 0, 0, 0.25], ["S", "8k", 0.25, 0.25, 0.1644], ["S", "8l", 0.2335, 0.914, 0]], "relaxed_in": "r²SCAN", "starting_structure": "a guess, made by putting other elements into another crystal's structure, with its cell estimated from like compounds, by learned potentials and a fit to DFT's volumes"}, "ground_state": {"method": "r²SCAN", "program": "our DFT code", "energy_above_hull_meV_per_atom": 0, "magnetic_order": "ferromagnetic"}, "run_times": {"this_property": ["Our DFT code, r²SCAN single point with Bader charges (14 atoms, 192 k-points, spin-polarised): 28 s on 16 vCPUs (Intel Xeon)."]}}